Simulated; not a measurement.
{"formula": "KNaPtF6", "space_group": "P312", "property": "orbital make-up of the electronic states", "method": {"name": "r²SCAN, with Löwdin's projections of the states", "program": "our DFT code", "known_error": "In our tests on 61 crystals, our DFT code and VASP agreed within 0.05 eV on a centre and 1 point on a share nine times in ten, but another choice of orbitals often changes a share by 10 to 60% of itself, and typically moves a centre by 0.1 eV, or by 0.3 for an early metal's d and 0.7 for a metal's p."}, "notes": ["Our DFT code projects the states on free atoms' orbitals, made orthogonal by Löwdin's method, and our own script averages over energy, so counts and shares are approximate.", "A shell's centre is the mean energy of the middle 80% of its filled states, over all its element's atoms, and its marks are the means around their 10% and 90% points. Its count includes its share of the bonds, so a formally empty shell has one too.", "What a shell has below the lowest energy that is counted, as in the 2s bands of N, O and F, is left out, so its count can be short.", "Energies are from the valence-band top, and states are counted down to −12 eV, or −17 for K 3p. A shell may have gaps between its marks, so its centre is a mean and needn't be a level. Weight in a distant band can pull a mark far out, and the centre too.", "The shares of the highest filled and the lowest empty state are means over any states that are degenerate with them. Those within 0.3 eV can differ, since a flatter band nearby can outweigh that state.", "The rest of the states lies in shells that aren't named, such as most elements' outer s, or in no orbital, as between the atoms. Most metals' empty p shells aren't projected on, so their neighbours' counts and shares take in part of that weight.", "These states are calculated without spin–orbit coupling, which would split Pt 5d.", "The remaining notes are on the crystal's structure and ground state.", "In our tests on compounds of Rh, Ir, Pd, Pt or Au with oxygen or a halogen, the gap in r²SCAN was typically 30 to 50% narrower than HSE06's, which may itself be too wide.", "With spin–orbit coupling a gap in r²SCAN is usually too narrow, so it needn't be nearer the real one than the gap without."], "values": {"filled_shells": {"K 3p": {"electrons_per_atom": 6.0, "centre_eV": -10.65, "lower_mark_eV": -10.7, "upper_mark_eV": -10.6}, "Pt 5d": {"electrons_per_atom": 7.4, "centre_eV": -3.03, "lower_mark_eV": -6.1, "upper_mark_eV": -0.1}, "F 2p": {"electrons_per_atom": 5.6, "centre_eV": -3.24, "lower_mark_eV": -5.5, "upper_mark_eV": -1.5}}, "shares_within_0.3_eV_of_the_valence_band_top_percent": {"Pt 5d": 54, "F 2p": 44, "the rest": 2}, "shares_within_0.3_eV_of_the_conduction_band_bottom_percent": {"Pt 5d": 56, "F 2p": 39, "the rest": 6}, "shares_of_the_highest_filled_state_percent": {"Pt 5d": 53, "F 2p": 46, "the rest": 1}, "shares_of_the_lowest_empty_state_percent": {"Pt 5d": 56, "F 2p": 37, "the rest": 7}}, "structure": {"cell": {"a": 5.666, "c": 5.498}, "sites": [["K", "1a", 0, 0, 0], ["Na", "1d", "1/3", "2/3", 0.5], ["Pt", "1f", "2/3", "1/3", 0.5], ["F", "6l", 0.386, 0.0454, 0.6987]], "relaxed_in": "r²SCAN", "starting_structure": "a calculated one from the Alexandria database"}, "ground_state": {"method": "r²SCAN", "program": "our DFT code", "energy_above_hull_meV_per_atom": 20, "magnetic_order": "none"}, "notes_on_the_results": {"notes": ["The highest energy at which K 3p holds most of the states is −10.59 eV, and the next band begins 4.40 eV above that."]}, "run_times": {"this_property": ["Our DFT code, r²SCAN single point with density of states (9 atoms, 5×5×5 k-mesh, 1,440-point k-mesh for the density of states): 9 s on 16 vCPUs (AMD EPYC)."]}}